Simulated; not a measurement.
{"formula": "Tl2NiMn2O6", "space_group": "R-3", "property": "orbital make-up of the electronic states", "method": {"name": "r²SCAN+U+rVV10 (U = 2.4 eV on Ni and 1.7 eV on Mn), with Löwdin's projections of the states", "program": "our DFT code", "known_error": "In our tests on eleven compounds of Cr to Ni, VASP's U, which acts on other orbitals than our DFT code's, gave the d states 1 to 9 points more of the valence edge, in one made the lowest empty state another band's, and moved the d states' centre up by up to 0.4 eV and the anion's p down by up to 0.6 in the five where those were compared, while another choice of orbitals often changes a share by 10 to 60% of itself."}, "notes": ["Our DFT code projects the states on free atoms' orbitals, made orthogonal by Löwdin's method, and our own script averages over energy, so counts and shares are approximate.", "A shell's centre is the mean energy of the middle 80% of its filled states, over all its element's atoms, and its marks are the means around their 10% and 90% points. Its count includes its share of the bonds, so a formally empty shell has one too.", "What a shell has below the lowest energy that is counted, as in the 2s bands of N, O and F, is left out, so its count can be short.", "Energies are from the valence-band top, and states are counted down to −12 eV, or −17 for Tl 6s. A shell may have gaps between its marks, so its centre is a mean and needn't be a level. Weight in a distant band can pull a mark far out, and the centre too.", "The U lowers the filled states of the shell that it acts on and raises the empty ones, so these figures depend on its size.", "The shares of the highest filled and the lowest empty state are means over any states that are degenerate with them. Those within 0.3 eV can differ, since a flatter band nearby can outweigh that state.", "The rest of the states lies in shells that aren't named, such as most elements' outer s, or in no orbital, as between the atoms. Most metals' empty p shells aren't projected on, so their neighbours' counts and shares take in part of that weight.", "These states are calculated without spin–orbit coupling, which would split Tl 6p.", "The remaining notes are on the crystal's structure and ground state.", "In our tests on oxides, the gap in r²SCAN with a U missed measured ones by 0.5 eV on average, and was about as often too wide as too narrow.", "r²SCAN+U+rVV10 can choose the wrong magnetic order, or give one to a crystal that really has none."], "caution": "The crystal's structure or ground state is in some doubt; see the notes after the results.", "structure": {"cell": {"a": 4.997, "c": 22.272}, "sites": [["Tl", "6c", 0, 0, 0.1275], ["Ni", "3a", 0, 0, 0], ["Mn", "6c", 0, 0, 0.3333], ["O", "18f", 0, 0.3545, 0.9542]], "relaxed_in": "r²SCAN+U+rVV10 (U = 2.4 eV on Ni and 1.7 eV on Mn)", "starting_structure": "a calculated one, made by putting other elements into a structure from the Materials Project or the Crystallography Open Database and relaxing it with the learned potential PET-OMat"}, "values": {"filled_shells": {"Tl 6s": {"electrons_per_atom": 1.6, "centre_eV": -4.51, "lower_mark_eV": -7.2, "upper_mark_eV": -1.3}, "Tl 6p": {"electrons_per_atom": 0.8, "centre_eV": -3.91, "lower_mark_eV": -6.8, "upper_mark_eV": -1.6}, "Ni 3d": {"electrons_per_atom": 8.2, "centre_eV": -3.3, "lower_mark_eV": -6.0, "upper_mark_eV": -1.3}, "Mn 3d": {"electrons_per_atom": 4.8, "centre_eV": -4.72, "lower_mark_eV": -6.8, "upper_mark_eV": -2.2}, "O 2p": {"electrons_per_atom": 5.0, "centre_eV": -3.77, "lower_mark_eV": -6.3, "upper_mark_eV": -1.5}}, "shares_within_0.3_eV_of_the_valence_band_top_percent": {"Tl 6s": 54, "O 2p": 40, "Tl 6p": 4, "Mn 3d": 1, "the rest": 1}, "shares_within_0.3_eV_of_the_conduction_band_bottom_percent": {"Mn 3d": 40, "Tl 6p": 25, "O 2p": 25, "Ni 3d": 2, "Tl 6s": 1, "the rest": 8}, "shares_of_the_highest_filled_state_percent": {"Tl 6s": 57, "O 2p": 41, "Tl 6p": 2, "the rest": 1}, "shares_of_the_lowest_empty_state_percent": {"Tl 6p": 37, "Mn 3d": 34, "O 2p": 18, "Ni 3d": 2, "the rest": 9}, "other_spins_edge_below_the_valence_band_top_eV": 0.08, "other_spins_edge_above_the_conduction_band_bottom_eV": 0.36, "top_and_bottom_have_opposite_spins": false}, "ground_state": {"method": "r²SCAN+U+rVV10", "program": "our DFT code", "energy_above_hull_meV_per_atom": 8, "magnetic_order": "ferrimagnetic", "kind_of_order_is_decided_in_this_method": false}, "notes_on_the_results": {"notes": ["The remaining notes are on the crystal's structure and ground state.", "The magnetic order is undecided, since the lowest states are too close to rank with confidence.", "The gap depends on the order: in r²SCAN+U+rVV10 and on the same k-points, another state, with opposed spins and no net moment, has a gap that is 0.15 eV wider."]}, "run_times": {"this_property": ["Our DFT code, r²SCAN+U+rVV10 single point with density of states (11 atoms, 6×6×6 k-mesh, 13×13×13 k-mesh for the density of states, spin-polarised): 33 s on 16 vCPUs (AMD EPYC)."]}}